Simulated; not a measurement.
{"formula": "Cs2CaSnBr6", "space_group": "Fm-3m", "property": "Bader charges", "method": {"name": "r²SCAN+rVV10, with Bader's analysis of the density", "program": "our DFT code", "known_error": "In our tests on over 100 crystals, our DFT code's and VASP's mean charges of an element differed by 0.01 e in the median, and by about 0.3 e at most, in perchlorates, where our DFT code's match a calculation with all the electrons."}, "notes": ["A Bader charge is not an oxidation state: in a salt it's usually smaller, and in an alloy it also counts how the atoms share the space.", "Our own script averages the atoms' charges, and gives any maximum of the density on a bond between two like atoms of a non-metal or metalloid to those atoms.", "The values leave out spin–orbit coupling.", "The remaining notes are on the crystal's structure and ground state.", "The gap of a halide in r²SCAN+rVV10 is typically 25 to 35% too narrow, by our tests."], "values": {"mean_charges_e": {"Cs": 0.88, "Ca": 1.54, "Sn": 1.24, "Br": -0.76}, "mean_basin_volumes_Å3": {"Cs": 43.0, "Ca": 13.2, "Sn": 21.8, "Br": 42.4}}, "structure": {"cell": {"a": 11.473}, "sites": [["Cs", "8c", 0.25, 0.25, 0.25], ["Ca", "4a", 0, 0, 0], ["Sn", "4b", 0.5, 0.5, 0.5], ["Br", "24e", 0.2466, 0, 0]], "relaxed_in": "r²SCAN+rVV10", "starting_structure": "a calculated one from the Alexandria database"}, "ground_state": {"method": "r²SCAN+rVV10", "program": "our DFT code", "energy_above_hull_meV_per_atom": 24, "magnetic_order": "none"}, "run_times": {"this_property": ["Our DFT code, r²SCAN+rVV10 single point with Bader charges (10 atoms, 5×5×5 k-mesh): 27 s on 4 vCPUs (Intel Xeon)."]}}